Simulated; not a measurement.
{"formula": "Na3LiZr2S6", "space_group": "C2/m", "property": "electric field gradients and quadrupole couplings", "method": {"name": "r²SCAN", "program": "dft", "known_error": "In our tests on 74 crystals, 83 quadrupole couplings of various elements lay typically 10% from the measured ones, and within 25% four times in five, though small ones can be far off."}, "notes": ["The gradients are for atoms at rest. Vzz is the tensor's principal value of largest size. A coupling is the size of eQVzz/h, for the isotope's tabulated quadrupole moment Q (Stone, IAEA, INDC(NDS)-0833, 2021). A site's number counts its element's sites in the structure's order.", "The remaining notes are on the crystal's structure and ground state.", "The gap in r²SCAN is typically 20 to 30% too narrow, by our tests."], "caution": "Some of these results are doubtful; see the notes after them.", "values": {"sites": {"Na1": {"Vzz_1e21_V_per_m2": -0.67, "asymmetry": 0.13, "Vzz_axis": "towards a neighbouring S", "isotope": "23Na", "quadrupole_coupling_size_MHz": 1.69, "highest_NQR_line_MHz": 0.848}, "Na2": {"Vzz_1e21_V_per_m2": -0.38, "asymmetry": 0.85, "Vzz_axis": "at 42° to its shortest bond (to S)", "isotope": "23Na", "quadrupole_coupling_size_MHz": 0.965, "highest_NQR_line_MHz": 0.538}, "Li": {"Vzz_1e21_V_per_m2": 0.007, "asymmetry": 0.24, "isotope": "7Li", "quadrupole_coupling_size_MHz": 0.0066, "highest_NQR_line_MHz": 0.0033}, "Zr": {"Vzz_1e21_V_per_m2": 0.147, "asymmetry": 0.87, "isotope": "91Zr", "quadrupole_coupling_size_MHz": 0.624, "highest_NQR_line_MHz": 0.169}, "S1": {"Vzz_1e21_V_per_m2": -1.16, "asymmetry": 0.4, "isotope": "33S", "quadrupole_coupling_size_MHz": 1.94, "highest_NQR_line_MHz": 0.997}, "S2": {"Vzz_1e21_V_per_m2": -1.0, "asymmetry": 0.33, "isotope": "33S", "quadrupole_coupling_size_MHz": 1.67, "highest_NQR_line_MHz": 0.851}}}, "structure": {"cell": {"a": 6.552, "b": 11.348, "c": 6.906, "beta": 108.48}, "sites": [["Na", "2a", 0, 0, 0], ["Na", "4g", 0, 0.3388, 0], ["Li", "2d", 0, 0.5, 0.5], ["Zr", "4h", 0, 0.1676, 0.5], ["S", "4i", 0.2254, 0, 0.7195], ["S", "8j", 0.2478, 0.3259, 0.72]], "relaxed_in": "r²SCAN", "starting_structure": "a calculated one from the Alexandria database"}, "ground_state": {"method": "r²SCAN", "program": "dft", "energy_above_hull_meV_per_atom": 0, "magnetic_order": "none"}, "notes_on_the_results": {"notes": ["Where the asymmetry is near 1, Vzz's sign and axis say little."]}, "run_times": {"this_property": ["r²SCAN single point with electric field gradients (12 atoms, 180 k-points): 14 s on 4 vCPUs (AMD EPYC)."]}}